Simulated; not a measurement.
{"formula": "Sc6GeSe3S2", "space_group": "C2/m", "property": "relaxed structure and formation energy", "method": {"name": "r²SCAN", "program": "dft", "known_error": "On compounds other than oxides and halides in our tests, it missed measured formation enthalpies by 0.06 eV per atom and volumes by 1.6% on average. Its competing phases and elements may have used any of our builds. Put on one zero, their energies agreed within 0.13 meV per atom in nine of ten, but about one magnetic run in fifty ended in another state."}, "notes": ["A learned potential took the relaxation's first steps, and DFT finished it. No distortion of lower symmetry was looked for, except any that an order of spins or orbitals brings, so the crystal may be unstable against one.", "The hull is built from a list of measured and predicted phases of these elements, in the same method. Most of those were relaxed by a learned potential and then loosely by DFT, which in a few left the potential's cell as it was.", "In our tests the cohesive energies of 22 transition metals missed by 0.4 eV per atom on average, and a compound carries its elements' errors in proportion.", "The states at the Fermi level are averaged over about 0.1 eV.", "A label such as Sc1 counts that element's sites, in the structure's order.", "The formation energy is relative to hcp Sc (ferromagnetic in r²SCAN, unlike the real metal; the moments lower that metal by about 40 meV per Sc atom), diamond Ge, trigonal Se and orthorhombic S₈.", "Our list of phases has no other structure of this formula, so none was compared."], "structure": {"cell": {"a": 6.576, "b": 11.388, "c": 6.66, "beta": 109.2}, "sites": [["Sc", "4i", 0.2585, 0, 0.7714], ["Sc", "8j", 0.2434, 0.1671, 0.229], ["Ge", "2a", 0, 0, 0], ["Se", "2d", 0, 0.5, 0.5], ["Se", "4h", 0, 0.1668, 0.5], ["S", "4g", 0, 0.3333, 0]], "relaxed_in": "r²SCAN", "before_relaxation": {"source": "a calculated one from the Alexandria database", "space_group": "C2/m", "cell": {"a": 6.587, "b": 11.399, "c": 6.688, "beta": 109.15}, "sites": [["Sc", "4i", 0.2606, 0, 0.7719], ["Sc", "8j", 0.2445, 0.1684, 0.2289], ["Ge", "2a", 0, 0, 0], ["Se", "2d", 0, 0.5, 0.5], ["Se", "4h", 0, 0.1659, 0.5], ["S", "4g", 0, 0.3333, 0]]}}, "values": {"formation_energy_eV_per_atom": -1.811, "energy_above_hull_meV_per_atom": 19, "cohesive_energy_eV_per_atom": 5.27, "band_gap_eV": 0.0, "states_at_fermi_level_per_eV_per_atom": 0.45, "unenhanced_sommerfeld_coefficient_mJ_per_K2_per_mol_of_atoms": 1.06, "density_g_per_cm3": 4.54, "volume_Å3_per_atom": 19.63, "magnetic_order": "none", "dimensions_of_bonding": 3, "is_polar": false, "nearest_neighbours_Å": {"Sc–S": 2.62, "Sc–Ge": 2.63, "Sc–Se": 2.77}, "neighbours": {"Sc1": "2 S at 2.62 Å, 1 Ge at 2.63 Å, 3 Se (1 at 2.77 and 2 at 2.78 Å) and 3 Sc (1 at 3.61 and 2 at 3.62 Å)", "Sc2": "2 S at 2.62 Å, 1 Ge at 2.63 Å, 3 Se (1 at 2.77 and 2 at 2.78 Å) and 3 Sc (1 at 3.61 and 2 at 3.62 Å)", "Ge": "6 Sc at 2.63 Å [octahedron]", "Se1": "6 Sc (2 at 2.77 and 4 at 2.78 Å)", "Se2": "6 Sc (2 at 2.77 and 4 at 2.78 Å)", "S": "6 Sc at 2.62 Å"}, "lowest_mixture_of_other_formulas": [{"formula": "Sc2SeS", "space_group": "P6_3/mmc", "share_of_atoms": 0.467, "formation_energy_eV_per_atom": -2.017, "structure_is_by_analogy": true}, {"formula": "Sc3GeSe2", "space_group": "Immm", "share_of_atoms": 0.4, "formation_energy_eV_per_atom": -1.603, "structure_is_from": "OQMD"}, {"formula": "Sc4GeS3", "space_group": "I4/mmm", "share_of_atoms": 0.133, "formation_energy_eV_per_atom": -1.856, "structure_is_from": "Alexandria"}], "energy_above_that_mixture_meV_per_atom": 19}, "notes_on_the_results": {"notes": ["Through its 3 Se and 2 S, each Sc shares edges with 8 Sc, and corners with 9 Sc (Sc–S/Se–Sc 86 to 180°). That count leaves out Ge.", "No lower state came from starting with parallel spins."]}, "run_times": {"relaxation_and_ground_state": ["The learned potential PET-MAD, first guess at the structure, which DFT may not use (12 atoms): 9 s on 4 vCPUs (AMD EPYC).", "r²SCAN single point, 2 runs (12 atoms): 20 s (135 k-points, light settings) and 24 s (36 k-points, spin-polarised) on 4 vCPUs (AMD EPYC).", "r²SCAN single point, 3 runs (12 atoms): from 10 s (135 k-points, spin-polarised, light settings) to 16 s (448 k-points) on 16 vCPUs (AMD EPYC), summing to 37 s.", "r²SCAN relaxation (12 atoms, 192 k-points, 5 steps): 17 s on 16 vCPUs (AMD EPYC).", "r²SCAN single point with band energies (12 atoms, 192 k-points, bands at 276 k-points): 20 s on 16 vCPUs (AMD EPYC).", "Together these used 23 vCPU-minutes."]}}